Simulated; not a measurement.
{"formula": "Rb2KCeF6", "space_group": "P2_1/c", "property": "magnetic ordering temperature, exchange couplings and magnons", "method": {"name": "r²SCAN+U (U = 1 eV on Ce) fit to collinear orders' energies, with a classical Monte Carlo", "program": "The DFT code and UppASD 6.0.2", "known_error": "Our tests had too few crystals with such spins to give its error."}, "notes": ["These values belong to the calculated collinear order, which may well not be the real one, and another order would have others.", "The couplings are from the energies of collinear orders, with the relaxed crystal held. 15 runs were made, in cells of up to 40 atoms. The k-meshes have 12 to 24 points.", "The remaining notes are on the crystal's structure and ground state.", "In our tests on UO₂, CeO₂ and CeF₃, the gap in r²SCAN+U was about 1 to 3 eV too narrow (against the measured gaps in Chen and Kaltsoyannis, J. Phys. Chem. C 126, 11426, 2022; Lukens et al., Chemical Science, 2023; and Itoh et al., Journal of Luminescence, 2009).", "r²SCAN+U can choose the wrong magnetic order, or give one to a crystal that really has none."], "caution": "The crystal's structure or ground state is in some doubt; see the notes after the results.", "values": {"curie_temperature_K": null}, "structure": {"cell": {"a": 6.595, "b": 6.8, "c": 11.34, "beta": 124.57}, "sites": [["Rb", "4e", 0.2283, 0.0509, 0.7464], ["K", "2a", 0, 0, 0], ["Ce", "2d", 0.5, 0, 0.5], ["F", "4e", 0.1717, 0.1897, 0.4503], ["F", "4e", 0.2489, 0.7279, 0.4354], ["F", "4e", 0.3745, 0.0491, 0.2671]], "relaxed_in": "r²SCAN+U (U = 1 eV on Ce)", "starting_structure": "a guess, made by putting other elements into another crystal's structure, and relaxing or resizing it with learned potentials"}, "ground_state": {"method": "r²SCAN+U", "program": "dft", "energy_above_hull_meV_per_atom": 24, "magnetic_order": "ferromagnetic", "kind_of_order_is_decided_in_this_method": false}, "notes_on_the_results": {"notes": ["Because of the f moments of Ce, none of the figures below is given as a value.", "They are fitted to E = −Σ J e·e over pairs of unit vectors, so a positive J favours parallel spins. There are 5 couplings, out to 9.3 Å, which take in those of longer bonds. Of the couplings, 3 are too small to tell from none, and taken as none. The fit misses the energies by 0.00 meV per spin, where those energies span 0.00 meV per spin. The spins are Ce 1.0 μB, by the orders' net moments. Spin–orbit coupling is left out, and the functional describes the f moments of Ce badly, so what follows may be far from the truth.", "No coupling reaches 0.01 meV, so its spins are as good as free, and there are no values.", "The remaining notes are on the crystal's structure and ground state.", "The magnetic order is undecided, since the lowest states are too close to rank with confidence."]}, "run_times": {"this_property": ["r²SCAN+U single point, 14 runs (spin-polarised): from 18 s to 67 s (both of those: 40 atoms, 12 k-points) on 16 vCPUs, summing to 9.2 min.", "r²SCAN+U single point (20 atoms, 24 k-points, spin-polarised): 75 s on 4 vCPUs (Intel Xeon).", "Together these used 2.5 vCPU-hours."]}}